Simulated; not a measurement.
{"formula": "Cs3As", "space_group": "P6_3cm", "property": "relaxed structure and ground state", "method": {"name": "vdW-DF2", "program": "VASP 6.6.1", "in_general": "The crystal is relaxed with density functional theory in VASP, a plane-wave PAW code, using vdW-DF2, a nonlocal van der Waals functional, with spin. DFT starts from a learned potential's guess (PET-MAD or PET-OMat) where that lies near the starting structure, and from the starting structure too where the guess goes far. A few collinear magnetic orders are tried wherever a moment survives, and the relaxation keeps the starting symmetry unless such an order lowers it. All this is at 0 K, for perfectly ordered crystals, without zero-point energy, spin–orbit coupling or a Hubbard U. VASP gives the energies, forces and stresses, and our own optimiser moves the atoms and the cell, with the stress corrected for the finite cutoff."}, "values": {"volume_Å3_per_atom": 53.43, "density_g_per_cm3": 3.68, "formation_energy_eV_per_atom": -0.404, "band_gap_eV": 0.0, "magnetic_order": "none"}, "structure": {"cell": {"a": 11.289, "c": 11.619}, "sites": [["Cs", "2a", 0, 0, 0], ["Cs", "4b", "1/3", "2/3", 0.1231], ["Cs", "6c", 0.2859, 0, 0.2429], ["Cs", "6c", 0.3752, 0, 0.9079], ["As", "6c", 0.3265, 0, 0.5759]], "relaxed_in": "vdW-DF2", "starting_structure": "a measured one from the Crystallography Open Database", "before_relaxation": {"space_group": "P6_3cm", "cell": {"a": 10.783, "c": 11.147}, "sites": [["Cs", "2a", 0, 0, 0], ["Cs", "4b", "1/3", "2/3", 0.1258], ["Cs", "6c", 0.2957, 0, 0.2427], ["Cs", "6c", 0.3669, 0, 0.9112], ["As", "6c", 0.3284, 0, 0.5773]]}}, "measured": ["Measured at an unlisted temperature: a = 10.783 Å and c = 11.147 Å (Hirt and Deiseroth, Zeitschrift für Kristallographie - New Crystal Structures 218, 6, 2003; COD 8100296). The relaxed volume is 14.2% larger. In the measured cell, the relaxed fractional coordinates put every atom within 0.11 Å of its measured place."], "notes_on_the_results": {"notes": ["Relaxed Cs₃As: space group P6_3cm, 24 atoms in the primitive cell, 53.43 Å³ per atom, 3.68 g/cm³", "Neighbours: Cs1 has 3 As at 3.79 Å [CsAs₃, with angles of 115°]. Cs2 has 3 As at 3.84 Å [CsAs₃, with angles of 118°]. Cs3 has 3 As (1 at 3.90 and 2 at 3.98 Å) [CsAs₃, with angles of 106 and 122°]. Cs4 has 4 As (1 at 3.89, 1 at 3.90 and 2 at 4.44 Å) and 7 Cs at 4.02 to 4.37 Å [CsAs₄ tetrahedron, uneven bonds, angles 92 to 128°]. As has 10 Cs at 3.79 to 4.44 Å.", "Formation energy: −0.404 eV per atom, from bcc Cs (space group Im-3m) and grey As (space group R-3m).", "Magnetism: no moments survive from a start with parallel spins.", "Band gap (vdW-DF2): none, so it is a metal. The density of states at the Fermi level, averaged over about 0.1 eV, is 0.16 per eV per atom."]}, "run_times": {"this_calculation": ["VASP, vdW-DF2 single point (24 atoms, 2×2×2 k-mesh, spin-polarised, light settings): 3.9 min on 32 vCPUs (AMD EPYC).", "The learned potential PET-OMat, finite-difference Hessian to precondition DFT's relaxation, 2 runs (24 atoms): 11 to 12 s each on 4 vCPUs (AMD EPYC).", "VASP, vdW-DF2 relaxation, 2 runs (24 atoms): 15 min (3×3×3 k-mesh, 4 steps) and 17 min (4×4×4 k-mesh, 3 steps) on 32 vCPUs (Intel Xeon).", "VASP, vdW-DF2 single point with band energies (24 atoms, 4×4×4 k-mesh, bands at 39 k-points): 12 min on 32 vCPUs (AMD EPYC).", "Together these used 26 vCPU-hours."]}}